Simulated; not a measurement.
{"formula": "Sm6Co2In", "space_group": "Immm", "property": "electric field gradients and quadrupole couplings", "method": {"name": "r²SCAN", "program": "our DFT code", "known_error": "In our tests on 74 crystals, none a known magnet or with a U, 83 quadrupole couplings lay typically 10% from the measured ones, but small ones can be far off, and in four salts with nearly degenerate d orbitals Fe's Mössbauer splittings were mostly 1.6 to 3 times too large."}, "notes": ["The gradients are for atoms at rest. Vzz is the tensor's principal value of largest size. A coupling is the size of eQVzz/h, for the isotope's tabulated quadrupole moment Q (Stone, IAEA, INDC(NDS)-0833, 2021). A site's number counts its element's sites in the structure's order.", "Spin–orbit coupling is left out, which can move the gradients at and beside In. In our tests it moved some heavy elements' by next to nothing, and Bi's in Bi₂Se₃ by over half.", "The gradients are those of the magnetic state, whose order, uneven filling of the orbitals or slight distortion can give a site a gradient or an asymmetry that the structure's symmetry forbids. Where it makes a site's atoms differ, the largest is given. An NQR line leaves out the hyperfine field of that order, which would split it.", "In our tests on five metals of lanthanides with 4f in the core, each relaxed in both codes, our DFT code's and VASP's gradients at atoms other than the lanthanide and Pt differed by up to a quarter, and small ones and their asymmetries by more.", "Any hyperfine field from the 4f moments of Sm is left out.", "The remaining notes are on the crystal's structure and ground state.", "Sm is calculated as trivalent, with its 4f electrons held in the core, so their moment and levels are left out. Its PAW file is pslibrary's, regenerated with an added f projector that was set by agreement with VASP.", "r²SCAN puts the magnetic metals Cr, Fe and Co too low in energy beside many of their compounds, so one that has been made can seem unstable, most of all where that element is among its competing phases.", "r²SCAN can give a metal moments that are too large, or that the real one lacks, and can choose the wrong order."], "caution": "Some of these results are doubtful; see the notes after them.", "structure": {"cell": {"a": 9.471, "b": 9.994, "c": 10.209}, "sites": [["Sm", "8l", 0, 0.2982, 0.2358], ["Sm", "8m", 0.1857, 0, 0.1742], ["Sm", "8n", 0.2854, 0.3179, 0], ["Co", "4g", 0, 0.1646, 0], ["Co", "4i", 0, 0, 0.3914], ["In", "2b", 0, 0.5, 0.5], ["In", "2d", 0.5, 0, 0.5]], "relaxed_in": "r²SCAN", "starting_structure": "a calculated one from the Materials Project"}, "values": {"sites": {"Sm1": {"Vzz_1e21_V_per_m2": null}, "Sm2": {"Vzz_1e21_V_per_m2": null}, "Sm3": {"Vzz_1e21_V_per_m2": null}, "Co1": {"Vzz_1e21_V_per_m2": 3.74, "asymmetry": 0.96, "isotope": "59Co", "quadrupole_coupling_size_MHz": 38.0, "highest_NQR_line_MHz": 7.33}, "Co2": {"Vzz_1e21_V_per_m2": -3.59, "asymmetry": 0.97, "isotope": "59Co", "quadrupole_coupling_size_MHz": 36.5, "highest_NQR_line_MHz": 7.03}, "In1": {"Vzz_1e21_V_per_m2": 2.03, "asymmetry": 0.19, "Vzz_axis": "along b", "isotope": "115In", "quadrupole_coupling_size_MHz": 37.9, "highest_NQR_line_MHz": 6.29}, "In2": {"Vzz_1e21_V_per_m2": -2.27, "asymmetry": 0.09, "Vzz_axis": "along a", "isotope": "115In", "quadrupole_coupling_size_MHz": 42.4, "highest_NQR_line_MHz": 7.06}}}, "ground_state": {"method": "r²SCAN", "program": "our DFT code", "energy_above_hull_meV_per_atom": 21, "magnetic_order_without_4f_moments": "antiferromagnetic"}, "notes_on_the_results": {"notes": ["In 10²¹ V/m², Vzz comes out as +10.2 (asymmetry 0.63) at Sm1, −2.44 (asymmetry 0.78) at Sm2 and −13.6 (asymmetry 0.28) at Sm3. That isn't given as a value, since the 4f electrons are frozen as a round shell, which leaves out their own gradient.", "By Löwdin's projections, In1's p orbital along the axis of Vzz holds 0.92 electrons, and the two across it 0.89 each on average; In2's p orbital along the axis of Vzz holds 0.89 electrons, and the two across it 0.84 each on average. These counts move charge from anions to cations, so they compare only between sites with like neighbours, and to about 0.03 electron. In our tests an imbalance of under 0.2 electron followed the gradient poorly.", "At Co1 and Co2, a coarser mesh of k-points may change the gradient by up to a quarter, or by 0.04 × 10²¹ V/m² where it is small.", "Where the asymmetry is near 1, Vzz's sign and axis say little."]}, "run_times": {"this_property": ["Our DFT code, r²SCAN single point with electric field gradients, 2 runs (36 atoms, spin-polarised): 4.2 min (54 k-points) and 6.7 min (120 k-points) on 16 vCPUs (AMD EPYC).", "Our DFT code, r²SCAN single point (36 atoms, 96 k-points, spin-polarised): 8.8 min on 16 vCPUs (AMD EPYC).", "Together these used 5.2 vCPU-hours."]}}